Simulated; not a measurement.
{"formula": "LaPdPt2Al2", "space_group": "P-3m1", "property": "Bader charges", "method": {"name": "r²SCAN, with Bader's analysis of the density", "program": "our DFT code", "known_error": "In our tests on over 100 crystals, our DFT code's and VASP's mean charges of an element differed by 0.01 e in the median, and by about 0.3 e at most, in perchlorates, where our DFT code's match a calculation with all the electrons."}, "notes": ["A Bader charge is not an oxidation state: in a salt it's usually smaller, and in an alloy it also counts how the atoms share the space.", "Our own script averages the atoms' charges, and gives any maximum of the density on a bond between two like atoms of a non-metal or metalloid to those atoms.", "Electrons between the atoms, as in an electride, count as an atom's unless the density has a maximum there.", "The values leave out spin–orbit coupling."], "structure": {"cell": {"a": 4.299, "c": 7.03}, "sites": [["La", "1a", 0, 0, 0], ["Pd", "1b", 0, 0, 0.5], ["Pt", "2d", "1/3", "2/3", 0.2821], ["Al", "2d", "1/3", "2/3", 0.6478]], "relaxed_in": "r²SCAN", "starting_structure": "a calculated one from the Alexandria database"}, "values": {"mean_charges_e": {"La": 1.66, "Pd": -0.8, "Pt": -2.36, "Al": 1.93}, "mean_basin_volumes_Å3": {"La": 21.6, "Pd": 18.4, "Pt": 29.6, "Al": 6.7}}, "ground_state": {"method": "r²SCAN", "program": "our DFT code", "energy_above_hull_meV_per_atom": 0, "magnetic_order": "none"}, "run_times": {"this_property": ["Our DFT code, r²SCAN single point with Bader charges (6 atoms, 972 k-points): 19 s on 4 vCPUs (AMD EPYC)."]}}